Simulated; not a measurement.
{"material": "amorphous Y₀.₇Nb₀.₃O₁.₈ on In₂AsP", "family": "amorphous insulators on silicon, germanium and other cubic channels", "design": {"channel": "In2AsP", "host": "Y", "guest": "Nb", "share": 0.3, "nitrogen": 0}, "what": "one cell of amorphous Y₀.₇Nb₀.₃O₁.₈", "formula": "Nb11Y25O65", "method": "Quenched from the melt with the learned potential PET-MAD, which also gave the vibrations, and relaxed with its cell in r²SCAN (our DFT code). The gap with vibrations is from one snapshot, so its difference from the gap at rest is noisy. A gap is at Γ. It passes over one filled level for every 20 anions, and up to as many empty ones that are spread over fewer than ten atoms. The optical permittivity is from r²SCAN in VASP.", "check_against_measurements": {"summary": "This method failed its check, against internal photoemission from one group on 12 channels and photoemission from seven groups on silicon. Between channels, a change in the insulator's conduction edge over the channel's valence edge was 0.68 eV off (root mean square), where 0.5 was allowed and predicting no change gives 0.70. A change of insulator was 0.69 eV off for electrons, against 0.64, and 0.87 for holes, against 0.92. Without silica, both were about twice as far off as predicting no change. Against internal photoemission, the conduction edges of insulators other than silica lay 0.5 eV too low on silicon, on average, and 0.5 eV too high on germanium. Barriers for holes were 0.7 eV too high on average, and Al₂O₃'s and HfO₂'s on silicon 0.9 to 2.3 eV too high. Nine of the alloy channels weren't compared, SiGe among them. The channel's gap, which the barrier for electrons subtracts, is unchecked, as are the density, the permittivity and the bonds.", "properties": {}}, "caveats": ["By our own rule, a cell is partly crystallised if its cations' strongest Bragg peak is over half a perfect crystal's. Glassy ones have 0.15 to 0.4 of it, and some lie between.", "The hybrid's gaps of these glasses can miss those of real films by about 2 eV either way. Silica's is 9.9 eV against a measured 8.9 (Afanas'ev and Stesmans, 2000)."], "quench_ps": 14.1, "partly_crystallised": false, "density_g_cm3": 4.951, "optical_permittivity_zz": 4.041, "gap_ev": {"r2scan": 3.808, "hse06": 4.889, "dielectric_dependent_pbe0": 5.633, "dielectric_dependent_pbe0_with_vibrations": 5.518}, "cations": {"Nb": {"anions_around": 5.909, "median_bond_angstrom": 1.984}, "Y": {"anions_around": 6.6, "median_bond_angstrom": 2.31}}, "largest_force_left_ev_angstrom": 0.03, "structure_from_learned_potential": {"lattice_angstrom": [[11.363, 0.0, 0.0], [0.0, 11.363, 0.0], [0.0, 0.0, 11.363]], "sites_fractional": [["O", 0.4397, 0.9829, 0.048], ["O", 0.062, 0.7259, 0.1912], ["O", 0.5649, 0.7895, 0.9413], ["O", 0.958, 0.1855, 0.1502], ["Y", 0.6305, 0.9264, 0.0837], ["Y", 0.4061, 0.6858, 0.9906], ["O", 0.4131, 0.1264, 0.2692], ["Y", 0.2516, 0.4698, 0.846], ["O", 0.2168, 0.3187, 0.2865], ["O", 0.2832, 0.1636, 0.4536], ["Nb", 0.2146, 0.1863, 0.8345], ["O", 0.0232, 0.1494, 0.4145], ["Y", 0.915, 0.9883, 0.8468], ["O", 0.0291, 0.4964, 0.1811], ["O", 0.8483, 0.9265, 0.4862], ["Nb", 0.1397, 0.6112, 0.0694], ["Nb", 0.9942, 0.85, 0.527], ["Y", 0.6567, 0.306, 0.5556], ["O", 0.4286, 0.5343, 0.8859], ["Y", 0.8969, 0.1212, 0.5519], ["O", 0.3364, 0.0574, 0.7634], ["Y", 0.3795, 0.1977, 0.6205], ["Y", 0.7009, 0.9214, 0.6276], ["Nb", 0.679, 0.1764, 0.82], ["O", 0.6105, 0.2763, 0.9441], ["O", 0.8827, 0.5691, 0.6892], ["O", 0.3021, 0.8493, 0.8893], ["O", 0.4002, 0.8497, 0.3669], ["O", 0.0961, 0.906, 0.4182], ["O", 0.1201, 0.0362, 0.8607], ["Y", 0.7539, 0.7696, 0.3462], ["O", 0.65, 0.1193, 0.1482], ["O", 0.9188, 0.389, 0.0041], ["Nb", 0.6205, 0.5986, 0.5501], ["O", 0.7303, 0.3361, 0.7458], ["O", 0.21, 0.4604, 0.0421], ["O", 0.1929, 0.6494, 0.9225], ["O", 0.7091, 0.4778, 0.4878], ["O", 0.3026, 0.914, 0.5697], ["O", 0.7975, 0.8469, 0.0029], ["Y", 0.9263, 0.3521, 0.798], ["Y", 0.1178, 0.2874, 0.5034], ["Nb", 0.3733, 0.2938, 0.3409], ["Nb", 0.0315, 0.5787, 0.6444], ["O", 0.0738, 0.4781, 0.7656], ["O", 0.5028, 0.4658, 0.6111], ["O", 0.5029, 0.2453, 0.456], ["Y", 0.791, 0.2411, 0.0812], ["O", 0.4713, 0.3279, 0.2017], ["Y", 0.0675, 0.5996, 0.345], ["Y", 0.5999, 0.0845, 0.3424], ["O", 0.5028, 0.6144, 0.1436], ["O", 0.9439, 0.7057, 0.4502], ["O", 0.4289, 0.4691, 0.3666], ["O", 0.0126, 0.9676, 0.6566], ["O", 0.2598, 0.565, 0.6654], ["O", 0.2741, 0.6818, 0.1437], ["O", 0.6327, 0.0362, 0.899], ["Y", 0.4667, 0.942, 0.8505], ["Nb", 0.8477, 0.5244, 0.0768], ["O", 0.7327, 0.5428, 0.9565], ["O", 0.5246, 0.8516, 0.6883], ["O", 0.7386, 0.1683, 0.452], ["Nb", 0.9316, 0.7982, 0.1015], ["O", 0.4533, 0.6744, 0.5266], ["O", 0.2504, 0.6095, 0.4167], ["O", 0.3419, 0.2993, 0.8006], ["O", 0.9568, 0.2812, 0.6255], ["Nb", 0.4468, 0.8504, 0.5347], ["Y", 0.2255, 0.9743, 0.0287], ["O", 0.6403, 0.903, 0.2714], ["O", 0.0812, 0.7466, 0.6447], ["O", 0.8172, 0.8476, 0.7591], ["O", 0.6048, 0.6386, 0.361], ["O", 0.9627, 0.6451, 0.004], ["Y", 0.2755, 0.001, 0.3617], ["O", 0.7835, 0.08, 0.7083], ["O", 0.2756, 0.163, 0.0035], ["Y", 0.5828, 0.4527, 0.8227], ["O", 0.5645, 0.1839, 0.6966], ["Y", 0.1963, 0.9077, 0.7347], ["O", 0.6447, 0.6078, 0.7201], ["O", 0.8412, 0.1752, 0.9011], ["O", 0.1728, 0.0116, 0.2058], ["O", 0.1791, 0.2, 0.671], ["O", 0.103, 0.2909, 0.8965], ["Y", 0.5902, 0.4834, 0.2449], ["Y", 0.0981, 0.3183, 0.1105], ["Y", 0.4039, 0.6698, 0.2995], ["Y", 0.9979, 0.0407, 0.265], ["O", 0.3001, 0.3663, 0.5225], ["Nb", 0.3438, 0.5249, 0.5353], ["O", 0.8167, 0.6572, 0.1853], ["O", 0.0558, 0.4862, 0.5062], ["O", 0.884, 0.8852, 0.2337], ["O", 0.7585, 0.4148, 0.1722], ["O", 0.0249, 0.9048, 0.0178], ["Y", 0.7281, 0.7181, 0.8607], ["O", 0.5471, 0.9789, 0.5017], ["Y", 0.464, 0.1778, 0.0784], ["O", 0.6903, 0.7511, 0.5347]]}, "structure_after_r2scan": {"lattice_angstrom": [[10.974, 0.182, -0.489], [0.182, 11.519, 0.116], [-0.489, 0.116, 11.394]], "sites_fractional": [["O", 0.4489, 0.0001, 0.0499], ["O", 0.0777, 0.7286, 0.1818], ["O", 0.5691, 0.7979, 0.958], ["O", 0.9755, 0.2062, 0.1553], ["Y", 0.6406, 0.9344, 0.093], ["Y", 0.4289, 0.6741, 0.9955], ["O", 0.4134, 0.1426, 0.271], ["Y", 0.2304, 0.4673, 0.8304], ["O", 0.2221, 0.3166, 0.2764], ["O", 0.2472, 0.1443, 0.4938], ["Nb", 0.2028, 0.1719, 0.8314], ["O", 0.0009, 0.1484, 0.4017], ["Y", 0.9207, 0.9901, 0.8811], ["O", 0.0376, 0.5032, 0.1522], ["O", 0.8594, 0.9141, 0.4916], ["Nb", 0.1415, 0.6221, 0.0507], ["Nb", 0.018, 0.847, 0.5134], ["Y", 0.6891, 0.2861, 0.5706], ["O", 0.4201, 0.5269, 0.8785], ["Y", 0.9358, 0.1128, 0.5703], ["O", 0.3315, 0.079, 0.7678], ["Y", 0.3875, 0.2006, 0.62], ["Y", 0.7116, 0.9591, 0.6259], ["Nb", 0.6828, 0.1747, 0.837], ["O", 0.607, 0.2768, 0.9505], ["O", 0.8219, 0.597, 0.5789], ["O", 0.3157, 0.8393, 0.9195], ["O", 0.3795, 0.8324, 0.4034], ["O", 0.1089, 0.9092, 0.4021], ["O", 0.1279, 0.0085, 0.8756], ["Y", 0.7541, 0.7798, 0.3633], ["O", 0.6618, 0.1253, 0.1661], ["O", 0.9037, 0.3979, 0.9858], ["Nb", 0.6346, 0.5829, 0.5478], ["O", 0.7269, 0.3345, 0.7634], ["O", 0.2212, 0.4778, 0.031], ["O", 0.1645, 0.6611, 0.8936], ["O", 0.6834, 0.4483, 0.4663], ["O", 0.3439, 0.8396, 0.6632], ["O", 0.8032, 0.862, 0.9938], ["Y", 0.9335, 0.3188, 0.7834], ["Y", 0.1174, 0.2889, 0.4351], ["Nb", 0.3964, 0.3104, 0.3319], ["Nb", 0.9873, 0.5723, 0.5929], ["O", 0.0218, 0.4866, 0.7309], ["O", 0.5151, 0.4567, 0.6157], ["O", 0.508, 0.2446, 0.4559], ["Y", 0.7915, 0.2555, 0.0939], ["O", 0.496, 0.3366, 0.2034], ["Y", 0.0563, 0.5975, 0.3191], ["Y", 0.5986, 0.0782, 0.3505], ["O", 0.5178, 0.6179, 0.1626], ["O", 0.9544, 0.7051, 0.4313], ["O", 0.4356, 0.4754, 0.3596], ["O", 0.0631, 0.9434, 0.6397], ["O", 0.2544, 0.5447, 0.6512], ["O", 0.2836, 0.6923, 0.1237], ["O", 0.631, 0.0394, 0.909], ["Y", 0.4595, 0.9389, 0.8468], ["Nb", 0.8515, 0.5326, 0.0616], ["O", 0.7168, 0.5708, 0.9532], ["O", 0.5773, 0.8668, 0.7205], ["O", 0.7341, 0.1157, 0.4928], ["Nb", 0.9241, 0.8016, 0.1146], ["O", 0.4588, 0.6544, 0.5293], ["O", 0.246, 0.6006, 0.4037], ["O", 0.2964, 0.2973, 0.7601], ["O", 0.89, 0.2952, 0.5914], ["Nb", 0.4702, 0.8314, 0.5597], ["Y", 0.2407, 0.9723, 0.0458], ["O", 0.6191, 0.9038, 0.2808], ["O", 0.0705, 0.7155, 0.6327], ["O", 0.8404, 0.8641, 0.76], ["O", 0.6213, 0.6422, 0.3771], ["O", 0.9512, 0.6627, 0.9963], ["Y", 0.2956, 0.0084, 0.3804], ["O", 0.8111, 0.0978, 0.7309], ["O", 0.2658, 0.1689, 0.0036], ["Y", 0.5895, 0.4651, 0.8199], ["O", 0.5782, 0.1638, 0.6948], ["Y", 0.1822, 0.8288, 0.7696], ["O", 0.6508, 0.6123, 0.7163], ["O", 0.844, 0.1691, 0.9323], ["O", 0.1948, 0.0264, 0.216], ["O", 0.0643, 0.1787, 0.7215], ["O", 0.1134, 0.3136, 0.8945], ["Y", 0.6178, 0.4857, 0.2673], ["Y", 0.1098, 0.3226, 0.0889], ["Y", 0.4045, 0.6722, 0.304], ["Y", 0.0078, 0.0385, 0.2489], ["O", 0.305, 0.3596, 0.4996], ["Nb", 0.3453, 0.5171, 0.5308], ["O", 0.8387, 0.664, 0.1928], ["O", 0.0373, 0.4746, 0.4718], ["O", 0.8625, 0.8947, 0.2327], ["O", 0.7752, 0.4312, 0.1708], ["O", 0.0228, 0.9274, 0.0637], ["Y", 0.7158, 0.7508, 0.8418], ["O", 0.4957, 0.992, 0.5133], ["Y", 0.4697, 0.1863, 0.0783], ["O", 0.6454, 0.786, 0.5339]]}, "run_times": ["r²SCAN and HSE06 on the channel's crystal in our DFT code (8 atoms): 118 s on 16 vCPUs (AMD EPYC).", "melt, quench and vibrations of the glass with PET-MAD, 6 runs (101 atoms): 1,978 to 2,831 s each on 4 vCPUs (AMD EPYC).", "r²SCAN relaxation of the glass in our DFT code, 6 runs (101 atoms): 98 to 548 s each on 16 vCPUs (AMD EPYC, Intel Xeon).", "levels of the glass in our DFT code, once with HSE06 and twice with dielectric-dependent PBE0, 6 runs (101 atoms): 215 to 420 s each on 16 vCPUs (AMD EPYC, Intel Xeon).", "melt and quench of the insulator on the channel with PET-MAD, 10 runs (240 atoms): 745 to 1,573 s each on 16 vCPUs (AMD EPYC, Intel Xeon).", "r²SCAN relaxation of the stack in our DFT code, 10 runs (240 atoms): 264 to 1,631 s each on 16 vCPUs (AMD EPYC, Intel Xeon)."]}